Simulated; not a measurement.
{"molecule": "Zr(NMe2)2", "what": "How bis(dimethylamido)zirconium ionises, takes up an electron and breaks into ions, in the gas", "formula": "C4H12N2Zr", "ligands": {"NMe2": "dimethylamido"}, "about": "Each species is calculated as one molecule in vacuum, in its lowest form found. Molecules are chosen to fill series, and some have never been made.", "series": ["The ions of M(NMe2)2, in the gas", "The ions of Zr(NMe2)X, in the gas", "The ions of ZrX2, in the gas", "The ions of ZrCp₂₋ₙ(NMe2)ₙ, in the gas", "The ions of ZrFₙ(NMe2)2, in the gas", "The ions of ZrF₂₋ₙ(NMe2)ₙ, in the gas", "The ions of ZrClₙ(NMe2)2, in the gas", "The ions of ZrCl₂₋ₙ(NMe2)ₙ, in the gas", "The ions of Zr(NH2)ₙ(NMe2)2, in the gas", "The ions of Zr(NH2)₂₋ₙ(NMe2)ₙ, in the gas", "The ions of Zr(NMe2)ₙ, in the gas", "The ions of Zr(NMe2)2(OH)ₙ, in the gas", "The ions of Zr(NMe2)₂₋ₙ(OH)ₙ, in the gas", "Ions by the loss of NMe2 from M(NMe2)2, in the gas", "Ions by the loss of NMe2 from Zr(NMe2)X, in the gas", "Ions by the loss of X from Zr(NMe2)X, in the gas", "Ions by the loss of X from ZrX2, in the gas", "Ions by the loss of NMe2 from ZrFₙ(NMe2)2, in the gas", "Ions by the loss of NMe2 from ZrClₙ(NMe2)2, in the gas", "Ions by the loss of NMe2 from Zr(NH2)ₙ(NMe2)2, in the gas", "Ions by the loss of NMe2 from Zr(NMe2)ₙ, in the gas", "Ions by the loss of NMe2 from Zr(NMe2)2(OH)ₙ, in the gas"], "method": {"program": "PySCF 2.15.1, with density fitting. Our own code converges most of its orbitals, by direct minimisation, moves the atoms, and does some of its sums in a faster order.", "structures": "Relaxed in ωB97X-D3(BJ) and def2-TZVP (def2-SVP on C and H past 12 atoms), with core potentials beyond Kr, and with diffuse s and p functions for an anion. Differences of its forces gave the harmonic vibrations. Hirshfeld's charges and spins rest on spherical, spin-restricted Hartree–Fock atoms in their ground configurations, with fractional fillings.", "search": "A neutral's shapes, conformers and spins were searched with the learned potential OrbMol-v2, and then with DFT. Each ion was relaxed in its likely spins, first in def2-SVP, from the neutral's structure, from forms that the potential proposed and, with up to 8 atoms, from stretched and bent ones. NMe2⁺ also started with a hydrogen moved on to the radical's N, O or S. An ion is given in the lowest form that any start reached, even if its bonds changed. Other isomers weren't searched for, and may lie lower.", "energies": "Differences of single points on those structures, with all electrons and scalar relativity (X2C), in x2c-TZVPPall with diffuse s, p and d functions (on H, x2c-TZVPall with a diffuse s). Each electronic state is the lowest found in ωB97X-D3(BJ), and the other methods start from it. Open shells are unrestricted, and so is a singlet where that was found to lower it. The main method is ωB97M-V, whose VV10 term is added after convergence, and B2GP-PLYP is a double hybrid. Each species has the spin that is lowest in ωB97M-V, unless all three other functionals put another lower. PBE0, and r²SCAN more so, tend to spread a hole or an extra electron too widely, which makes such ions too stable. An anion counts only if it holds its electron, in ωB97M-V and at its own structure, since the energy of one that doesn't depends on the basis.", "CCSD(T)": "On BHandHLYP's determinant of the same state, in x2c-QZVPPall with diffuse s to f functions (on H, x2c-TZVPPall with diffuse s and p). The empty orbitals are cut to the natural ones with fillings over about 10⁻⁴, and MP2 adds the rest. The valence is correlated, with the outer core of groups 1 to 12 and the filled d shell of groups 13 and 14. It isn't extrapolated to a complete basis.", "shared_terms": "Every method's value includes the same spin–orbit shift, from two-component X2C with Boettger's screening, in a split-valence basis, with 30% exact and 70% non-collinear Slater exchange, whose spin part is scaled where a transition metal's spin would otherwise change. In tests that scaling itself lowered a state by up to 0.14 eV (2% of an ionisation energy), and which states had it isn't recorded. The shift can also miss much of a degenerate level's lowering, which matters most in small radicals of heavy metals. Adiabatic values and thresholds are for 0 K, with the same unscaled zero-point energies. Vertical ones have none. An affinity is positive where the anion lies below the neutral.", "neutrals_whose_search_was_refined_in_PBE0-D3(BJ)_in_dft": ["Zr(NMe2)2", "Zr(NMe2)", "NMe2"]}, "checks_against_measurements": ["On 24 measured vertical ionisation energies of transition metals' compounds (d⁰ and d¹⁰ halides and oxides, metallocenes and two carbonyls), ωB97M-V is off by a mean of 0.22 eV (2.3%), which passes the limit of 5% that was set beforehand, as do its trends. It had no case like this one, so this counts as unchecked.", "On 23 measured adiabatic ionisation energies of transition metals' compounds (small oxides, carbonyls, Cp compounds and three monofluorides), ωB97M-V is off by a mean of 0.22 eV (2.9%), which passes the limit of 5% that was set beforehand, as do its trends. It had no case like this one, so this counts as unchecked.", "On 36 measured adiabatic electron affinities of transition metals' compounds (mostly oxides and carbonyls, with only two halides), ωB97M-V is off by a mean of 0.20 eV (9.8%), which passes the limit of 12% that was set beforehand, as do its trends. It had no case like this one, so this counts as unchecked.", "On 14 measured vertical detachment energies (two thirds of them of metal halides' closed-shell anions), ωB97M-V is off by a mean of 0.13 eV (2.7%), but that is too few to judge. It gave no value for 1 more. Its mean signed error is -2.0%, and its largest is 0.22 eV. Its differences between related molecules are 17% off, and 5 of the 5 that are clearly not zero have the right sign. The other methods' mean errors are PBE0-D3(BJ) 11.1% on 14, r²SCAN-D4 15.0% on 14, B2GP-PLYP-D3(BJ) 5.4% on 14, CCSD(T) 1.2% on 14.", "On 16 measured thresholds of dissociative ionisation (of halomethanes, three hydrides and three carbonyls), ωB97M-V is off by a mean of 0.25 eV (2.1%), which passes the limit of 3% that was set beforehand, as do its trends. It had no case like this one, so this counts as unchecked.", "Vertical affinities and the other thresholds have no check of their own."], "check_of_the_search": "120 of these molecules, of up to 25 atoms, were drawn at random and calculated again from other starts, with twice the search. Of 63 main-group ones, 59 kept their ionisation energies and adiabatic affinity within 0.05 eV (about 0.5% of an ionisation energy), and in 1 a value changed by over 0.2 eV or only one search found the ion. Of 57 with a transition metal, 54 kept their ionisation energies and adiabatic affinity within 0.05 eV (about 0.5% of an ionisation energy), and in none a value changed by over 0.2 eV or only one search found the ion.", "check_in_a_second_code": "Psi4 1.11 repeated ωB97M-V's single points for 56 small molecules drawn at random, from its own first guess and with no search for the electronic state. Of 99 adiabatic ionisation energies and affinities, 88 agree within 0.02 eV (about 0.2% of an ionisation energy, or 1% of an affinity), and 9 differ by over 0.1 eV. In 8 of those Psi4's total energies are the higher, as they would be if it stopped in a higher state. The median difference is 0.3 meV. ", "doubts": ["Some of these results are doubtful; see the notes after them."], "ionisation": {"vertical_ionisation_energy": {"eV": {"ωB97M-V": 5.64, "PBE0-D3(BJ)": 5.56, "r²SCAN-D4": 5.54, "B2GP-PLYP-D3(BJ)": 5.6, "CCSD(T)": 5.65}, "agreement": "They agree on its sign, and span 0.11 eV (2% of ωB97M-V's).", "of_which_eV": {"spin–orbit": 0.01}}, "adiabatic_ionisation_energy": {"eV": {"ωB97M-V": 5.49, "PBE0-D3(BJ)": 5.41, "r²SCAN-D4": 5.42, "B2GP-PLYP-D3(BJ)": 5.33, "CCSD(T)": 5.48}, "agreement": "They agree on its sign, and span 0.16 eV (3% of ωB97M-V's).", "of_which_eV": {"zero-point": 0.03, "spin–orbit": 0.01}}, "the_ion's_relaxation_from_the_neutral's_structure_in_ωB97M-V_eV": -0.19, "the_orbital_that_is_emptied_in_ωB97M-V": {"percent_on": {"Zr 5s": 46, "Zr 4d": 45, "beyond the free atoms' filled and partly filled shells": 5}, "rms_radius_Å": 1.9, "note": "One of the two states is a broken-symmetry singlet, which can make this orbital too local.", "without_that_electron_it_is_a": "doublet"}}, "attachment": {"vertical_electron_affinity": {"eV": {"ωB97M-V": 0.2, "PBE0-D3(BJ)": 0.23, "r²SCAN-D4": 0.22, "B2GP-PLYP-D3(BJ)": 0.17, "CCSD(T)": 0.33}, "agreement": "They agree on its sign, and span 0.16 eV (80% of ωB97M-V's).", "of_which_eV": {"spin–orbit": -0.01}}, "adiabatic_electron_affinity": {"eV": {"ωB97M-V": 0.36, "PBE0-D3(BJ)": 0.32, "r²SCAN-D4": 0.31, "B2GP-PLYP-D3(BJ)": 0.32, "CCSD(T)": 0.45}, "agreement": "They agree on its sign, and span 0.14 eV (39% of ωB97M-V's).", "of_which_eV": {"zero-point": 0.05, "spin–orbit": -0.01}}, "anion's_vertical_detachment_energy": {"eV": {"ωB97M-V": 0.54, "PBE0-D3(BJ)": 0.38, "r²SCAN-D4": 0.35, "B2GP-PLYP-D3(BJ)": 0.43, "CCSD(T)": 0.64}, "agreement": "They agree on its sign, and span 0.29 eV (54% of ωB97M-V's).", "of_which_eV": {"spin–orbit": 0.0}}, "the_ion's_relaxation_from_the_neutral's_structure_in_ωB97M-V_eV": -0.11, "the_extra_electron's_orbital_in_the_relaxed_anion_in_ωB97M-V": {"percent_on": {"Zr 5s": 60, "Zr 4d": 23, "beyond the free atoms' filled and partly filled shells": 12}, "rms_radius_Å": 2.8, "without_that_electron_it_is_a": "triplet"}}, "breaking": {"a_threshold_is": "The least energy that an electron has to bring, for two parts at rest in their lowest forms. An ion can appear later than that, since no barrier or rate of breaking is calculated, and attachment happens only at the molecule's resonances, which aren't calculated either. A negative threshold means that the step gives out energy. To break a bond into neutrals or an ion pair, an electron usually has to excite the molecule first, which can take several eV more than the energy given. Only the breaks that are listed were calculated, and another, such as one within a ligand or the loss of H2 or HX, may need less.", "breaks": [{"parts": [{"species": "Zr(NMe2)", "name": "(dimethylamido)zirconium", "spins": {"Zr(NMe2)": "doublet", "Zr(NMe2)⁺": "triplet", "Zr(NMe2)⁻": "triplet"}, "in_ωB97M-V_eV": {"adiabatic ionisation energy, to Zr(NMe2)⁺ (rearranged)": 5.74, "adiabatic electron affinity": 0.42}, "notes": ["Zr(NMe2)⁺ has 1 new Zr–C contact at a bonding distance (2.59 Å) and 1 new Zr–H contact at a bonding distance (2.32 Å).", "In the search's def2-SVP, the lowest form with the neutral's bonds is a singlet 0.3 eV higher, which may not be a minimum."]}, {"species": "NMe2", "name": "dimethylaminyl radical", "spins": {"NMe2": "doublet", "NMe2⁺": "singlet", "NMe2⁻": "singlet"}, "in_ωB97M-V_eV": {"adiabatic ionisation energy, to NMe2⁺ (rearranged)": 5.76, "adiabatic electron affinity": 0.47}, "notes": ["NMe2⁺ has 1 stretched or broken C–H bond (1.97 Å) and 1 new N–H contact at a bonding distance (1.02 Å).", "In the search's def2-SVP, the lowest form with the neutral's bonds is a triplet 3.2 eV higher, which may not be a minimum."]}], "thresholds": [{"bond dissociation energy at 0 K": "Zr(NMe2)2 → Zr(NMe2) + NMe2", "eV": {"ωB97M-V": 3.75, "PBE0-D3(BJ)": 3.86, "r²SCAN-D4": 3.83, "B2GP-PLYP-D3(BJ)": 3.86, "CCSD(T)": 3.84}, "agreement": "They agree on its sign, and span 0.11 eV (3% of ωB97M-V's).", "of_which_eV": {"zero-point": -0.11, "spin–orbit": -0.02}}, {"dissociative ionisation": "e⁻ + Zr(NMe2)2 → Zr(NMe2)⁺ (rearranged) + NMe2 + 2 e⁻", "eV": {"ωB97M-V": 9.49, "PBE0-D3(BJ)": 9.36, "r²SCAN-D4": 9.32, "B2GP-PLYP-D3(BJ)": 9.52, "CCSD(T)": 9.71}, "agreement": "They agree on its sign, and span 0.39 eV (4% of ωB97M-V's).", "of_which_eV": {"zero-point": -0.1, "spin–orbit": 0.01}, "dissociation_energy_of_Zr(NMe2)2⁺_into_these_in_ωB97M-V_eV": 4.01}, {"dissociative ionisation": "e⁻ + Zr(NMe2)2 → Zr(NMe2) + NMe2⁺ (rearranged) + 2 e⁻", "eV": {"ωB97M-V": 9.51, "PBE0-D3(BJ)": 9.75, "r²SCAN-D4": 9.82, "B2GP-PLYP-D3(BJ)": 9.59, "CCSD(T)": 9.57}, "agreement": "They agree on its sign, and span 0.31 eV (3% of ωB97M-V's).", "of_which_eV": {"zero-point": 0.04, "spin–orbit": -0.02}, "dissociation_energy_of_Zr(NMe2)2⁺_into_these_in_ωB97M-V_eV": 4.02}, {"dissociative attachment": "e⁻ + Zr(NMe2)2 → Zr(NMe2)⁻ + NMe2", "eV": {"ωB97M-V": 3.33, "PBE0-D3(BJ)": 3.3, "r²SCAN-D4": 3.25, "B2GP-PLYP-D3(BJ)": 3.53, "CCSD(T)": 3.42}, "agreement": "They agree on its sign, and span 0.28 eV (8% of ωB97M-V's).", "of_which_eV": {"zero-point": -0.15, "spin–orbit": 0.01}, "dissociation_energy_of_Zr(NMe2)2⁻_into_these_in_ωB97M-V_eV": 3.69}, {"dissociative attachment": "e⁻ + Zr(NMe2)2 → Zr(NMe2) + NMe2⁻", "eV": {"ωB97M-V": 3.29, "PBE0-D3(BJ)": 3.47, "r²SCAN-D4": 3.43, "B2GP-PLYP-D3(BJ)": 3.4, "CCSD(T)": 3.33}, "agreement": "They agree on its sign, and span 0.18 eV (5% of ωB97M-V's).", "of_which_eV": {"zero-point": -0.18, "spin–orbit": -0.02}, "dissociation_energy_of_Zr(NMe2)2⁻_into_these_in_ωB97M-V_eV": 3.64}, {"ion pair": "e⁻ + Zr(NMe2)2 → Zr(NMe2)⁺ (rearranged) + NMe2⁻ + e⁻", "eV": {"ωB97M-V": 9.03, "PBE0-D3(BJ)": 8.96, "r²SCAN-D4": 8.92, "B2GP-PLYP-D3(BJ)": 9.05, "CCSD(T)": 9.2}, "agreement": "They agree on its sign, and span 0.28 eV (3% of ωB97M-V's).", "of_which_eV": {"zero-point": -0.17, "spin–orbit": 0.01}}]}], "notes": ["In ωB97M-V the lowest dissociative ionisation here is e⁻ + Zr(NMe2)2 → Zr(NMe2)⁺ (rearranged) + NMe2 + 2 e⁻, at 9.49 eV. Another is lower in CCSD(T).", "In ωB97M-V the lowest dissociative attachment here is e⁻ + Zr(NMe2)2 → Zr(NMe2) + NMe2⁻, at 3.29 eV. Another is lower in PBE0-D3(BJ) and r²SCAN-D4."]}, "structures": [{"species": "Zr(NMe2)2", "spin": "singlet", "⟨S²⟩_in_ωB97M-V": 0.52, "spins_relaxed": ["singlet", "triplet"], "electronic_energies_of_other_low_spins_over_this_one_eV": {"triplet": {"ωB97M-V": 0.14, "PBE0-D3(BJ)": -0.01, "r²SCAN-D4": -0.03, "B2GP-PLYP-D3(BJ)": 0.05}}, "in_ωB97X-D3(BJ)": {"parts": [{"part": "Zr", "count": 1, "Hirshfeld_charge_e": 0.27, "Hirshfeld_spin": -0.06}, {"part": "NMe2", "count": 2, "distances_Å": {"Zr–N": 2.003}, "Hirshfeld_charge_e": -0.13, "Hirshfeld_spin": 0.03}], "angles_degrees": {"N–Zr–N": [124]}, "zero_point_energy_eV": 4.443, "atoms_Å": "Zr 0.000 0.000 0.000; C -1.795 2.637 -0.391; N -1.459 1.359 0.191; C -2.405 0.896 1.192; H -1.838 3.436 0.374; H -2.777 2.608 -0.902; H -1.036 2.924 -1.136; H -3.421 0.756 0.777; H -2.472 1.584 2.056; H -2.091 -0.090 1.598; C 2.004 1.156 -2.230; N 1.543 0.188 -1.263; C 2.397 -0.981 -1.141; H 3.009 1.544 -1.973; H 2.063 0.722 -3.247; H 1.312 2.012 -2.267; H 1.986 -1.688 -0.388; H 2.477 -1.545 -2.090; H 3.419 -0.722 -0.803"}}, {"species": "Zr(NMe2)2⁺", "spin": "doublet", "⟨S²⟩_in_ωB97M-V": 0.75, "starts_relaxed": {"by the learned potential": 20, "by DFT": 2}, "in_ωB97X-D3(BJ)": {"parts": [{"part": "Zr", "count": 1, "Hirshfeld_charge_e": 0.81, "Hirshfeld_spin": 0.93}, {"part": "NMe2", "count": 2, "distances_Å": {"Zr–N": 1.947}, "Hirshfeld_charge_e": 0.09, "Hirshfeld_spin": 0.04}], "angles_degrees": {"N–Zr–N": [110]}, "zero_point_energy_eV": 4.47, "atoms_Å": "Zr 0.000 0.000 0.000; C -1.342 2.901 -0.236; N -1.116 1.567 0.297; C -1.896 1.251 1.496; H -1.076 3.670 0.509; H -2.401 3.033 -0.512; H -0.728 3.054 -1.134; H -2.979 1.255 1.290; H -1.679 1.945 2.325; H -1.647 0.232 1.879; C 2.064 1.567 -1.886; N 1.585 0.512 -1.008; C 2.587 -0.501 -0.671; H 2.900 2.115 -1.419; H 2.414 1.145 -2.843; H 1.253 2.277 -2.096; H 2.169 -1.259 0.035; H 2.925 -1.054 -1.564; H 3.460 -0.064 -0.159"}}, {"species": "Zr(NMe2)2⁻", "spin": "doublet", "⟨S²⟩_in_ωB97M-V": 0.77, "spins_relaxed": ["doublet", "quartet"], "starts_relaxed": {"by the learned potential": 40, "by DFT": 5}, "in_ωB97X-D3(BJ)": {"parts": [{"part": "Zr", "count": 1, "Hirshfeld_charge_e": -0.21, "Hirshfeld_spin": 0.98}, {"part": "NMe2", "count": 2, "distances_Å": {"Zr–N": 2.086}, "Hirshfeld_charge_e": -0.4, "Hirshfeld_spin": 0.01}], "angles_degrees": {"N–Zr–N": [129]}, "zero_point_energy_eV": 4.395, "atoms_Å": "Zr 0.000 0.000 0.000; C -1.764 2.644 -0.358; N -1.545 1.372 0.282; C -2.581 1.077 1.251; H -1.765 3.488 0.368; H -2.735 2.684 -0.901; H -0.967 2.846 -1.095; H -3.591 1.025 0.787; H -2.626 1.835 2.063; H -2.396 0.098 1.733; C 2.017 1.169 -2.191; N 1.652 0.126 -1.267; C 2.619 -0.953 -1.270; H 3.002 1.627 -1.944; H 2.088 0.801 -3.240; H 1.266 1.977 -2.176; H 2.320 -1.746 -0.559; H 2.715 -1.432 -2.270; H 3.633 -0.610 -0.966"}}], "notes_on_the_results": {"doubts": ["The methods disagree on the spin of Zr(NMe2)2: the triplet is lower in r²SCAN-D4, by up to 0.03 eV. The relaxed Zr(NMe2)2 is taken as the singlet in every method.", "In ωB97M-V, Zr(NMe2)2 is a mixture of spins (⟨S²⟩ is 0.52, against 0.00 for a pure singlet), and no energy is corrected for that.", "In the reference determinant of B2GP-PLYP-D3(BJ), Zr(NMe2)2⁻ is a mixture of spins (⟨S²⟩ is 0.98, against 0.75 for a pure doublet), which makes B2GP-PLYP-D3(BJ) less sure.", "The methods disagree on the spin of Zr(NMe2): the quartet is lower in r²SCAN-D4, by up to 0.06 eV. The relaxed Zr(NMe2) is taken as the doublet in every method.", "In the reference determinant of B2GP-PLYP-D3(BJ), Zr(NMe2)⁻ is a mixture of spins (⟨S²⟩ is 2.20, against 2.00 for a pure triplet), which makes B2GP-PLYP-D3(BJ) less sure.", "In the reference determinant of B2GP-PLYP-D3(BJ), Zr(NMe2)2⁻ at the neutral's structure is a mixture of spins (⟨S²⟩ is 1.11, against 0.75 for a pure doublet), which makes B2GP-PLYP-D3(BJ) less sure."]}, "run_times": ["ωB97X-D3(BJ) relaxations of a neutral species, with its vibrations, and its single points in four functionals and with spin–orbit coupling, and its ions at that structure, its Hartree–Fock orbitals and its dipole in small fields, in PySCF (19 atoms): 1,417 s on 8 vCPUs (AMD EPYC).", "CCSD(T) in a quadruple-zeta basis, in PySCF, 6 runs (19 atoms): 7,184 to 15,019 s each on 32 vCPUs (AMD EPYC, Intel Xeon).", "search over the ions' shapes, conformers and spins, with the learned potential OrbMol-v2, 3 runs (9 to 19 atoms): 29 to 119 s each on 4 vCPUs (AMD EPYC).", "ωB97X-D3(BJ) relaxations of a cation, with its vibrations, and its single points in four functionals and with spin–orbit coupling, in PySCF (19 atoms): 1,030 s on 8 vCPUs (AMD EPYC).", "ωB97X-D3(BJ) relaxations of an anion, with its vibrations, and its single points in four functionals and with spin–orbit coupling, in PySCF (19 atoms): 1,760 s on 8 vCPUs (AMD EPYC).", "ωB97X-D3(BJ) relaxations of a neutral species, with its vibrations, and its single points in four functionals and with spin–orbit coupling, and its ions at that structure, its Hartree–Fock orbitals and its dipole in small fields, in PySCF, 2 runs (9 to 10 atoms): 333 to 2,274 s each on 4 vCPUs (AMD EPYC).", "CCSD(T) in a quadruple-zeta basis, in PySCF, 6 runs (10 atoms): 379 to 1,336 s each on 8 vCPUs (AMD EPYC, Intel Xeon).", "ωB97X-D3(BJ) relaxations of a cation, with its vibrations, and its single points in four functionals and with spin–orbit coupling, in PySCF, 2 runs (9 to 10 atoms): 185 to 1,195 s each on 4 vCPUs (AMD EPYC, Intel Xeon).", "ωB97X-D3(BJ) relaxations of an anion, with its vibrations, and its single points in four functionals and with spin–orbit coupling, in PySCF, 2 runs (9 to 10 atoms): 236 to 1,957 s each on 4 vCPUs (AMD EPYC).", "CCSD(T) in a quadruple-zeta basis, in PySCF, 3 runs (9 atoms): 47 to 250 s each on 4 vCPUs (AMD EPYC, Intel Xeon).", "a repeat of two charges' ωB97M-V single points, for the orbital between them, in PySCF, 2 runs (19 atoms): 314 to 463 s each on 8 vCPUs (AMD EPYC)."]}